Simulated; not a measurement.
{"material": "amorphous La₂Sr₂O₅ on monolayer MoS₂", "family": "amorphous insulators on monolayer channels", "design": {"channel": "MoS2", "host": "La", "guest": "Sr", "share": 0.5, "nitrogen": 0}, "what": "one periodic stack of partly crystallised La₂Sr₂O₅ and monolayer MoS₂, with two interfaces", "formula": "La24Mo12Sr24H8O64S24", "method": "A stack is periodic, with one perfect trigonal prismatic sheet of 12 formula units between the two faces of a film of the insulator. The film was melted and quenched alone by the learned potential PET-MAD, with every mass set to 25 u, and four hydrogens on each face, which extra anions balance (two H₂O in an oxide). Restraints kept it within 21 Å, the anions apart, and each hydrogen on an anion near its face. That potential, with D3's dispersion, laid the sheet on the film and set the stack's height. Then r²SCAN+rVV10 relaxed its atoms for up to about eight steps at Γ, and r²SCAN at one other k-point lined up the sheet and the film's middle by the potentials at their atoms. The insulator's edges are medians over 6 cells of the glass alone, which PET-MAD quenched and r²SCAN relaxed. They are from PBE0 with 1/ε∞ of exact exchange, in one snapshot of PET-MAD's zero-point and 300 K vibrations. The sheet is cut from the 2H crystal, as r²SCAN+rVV10 relaxes that. Its edges are the free sheet's in HSE06, each moved as spin–orbit coupling moves r²SCAN's. The code is our DFT code, but for the crystal, the spin–orbit shifts and the glass's ε∞, which are VASP's.", "check_against_measurements": {"summary": "This method failed its check, against 20 barriers for holes by photoemission on MoS₂ and WS₂ of one or more layers. A change of insulator was 1.31 eV off (root mean square), where 0.5 was allowed and predicting no change gives 1.28. The values were 1.0 eV off, and the worst, one each of TiO₂ and ZnO, 2.5 eV. Three changes of channel on silica were 0.95 eV off, against 0.57. Six conduction edges by internal photoemission were from 0.4 eV too low to 1.4 eV too high. These figures are from before hydrogen was tethered to the anions in the melt. The channel's gap, which the barrier for electrons subtracts, is unchecked, as are the density, the permittivity and the bonds.", "properties": {}}, "caveats": ["The barriers rest on the dipoles of the film's faces, which the potential and the assumed amount of hydrogen set, and the standard errors leave that out. The potential feels no long-range field, and nothing keeps a film unpolarised. So a stack's barriers are for the film's middle, between faces whose own can differ by 2 eV. An insulator that is grown on a sheet may meet it quite differently, and its screening of the sheet's gap isn't included.", "A stack has a gap if r²SCAN gives it over 0.3 eV at its one k-point. The others are averaged in, and the mean is unsound if they are the majority.", "By our own rule, a cell is partly crystallised if its cations' strongest Bragg peak is over half a perfect crystal's. Glassy ones have 0.15 to 0.4 of it, and some lie between.", "The hybrid's gaps of these glasses can miss those of real films by about 2 eV either way. Silica's is 9.9 eV against a measured 8.9 (Afanas'ev and Stesmans, 2000).", "The quick quench leaves defects in some films, such as molecules of water, or silicon with under four anions."], "this_stack": {"electron_barrier_ev": 3.116, "hole_barrier_ev": -0.664, "r2scan_gap_at_one_k_point_ev": 0.441}, "mean_of_all_stacks": {"electron_barrier_ev": null, "hole_barrier_ev": null, "percent_with_a_gap": 12.5}, "partly_crystallised": true, "strongest_bragg_peak_of_the_cations": 0.77, "closest_pair_across_without_hydrogen": {"atoms": "S–O", "angstrom": 2.78}, "hydrogens_on_no_anion": 0, "oxygens_with_two_or_more_hydrogens": 0, "quench_ps": 15.9, "structure_from_learned_potential": {"lattice_angstrom": [[11.0, 0.0, 0.0], [-5.5, 9.526, 0.0], [0.0, 0.0, 26.272]], "sites_fractional": [["Mo", 0.1667, 0.6599, 0.051], ["S", 0.8348, 0.3251, 0.9934], ["S", 0.8342, 0.3275, 0.1103], ["Mo", 0.3321, 0.9914, 0.0505], ["S", 0.0005, 0.6602, 0.9916], ["S", 0.0001, 0.6599, 0.1105], ["Mo", 0.1645, 0.1608, 0.0506], ["S", 0.8335, 0.8273, 0.9916], ["S", 0.8313, 0.8251, 0.1104], ["Mo", 0.3328, 0.4944, 0.0498], ["S", 0.9986, 0.1597, 0.9919], ["S", 0.9995, 0.1594, 0.1107], ["Mo", 0.4994, 0.8261, 0.0506], ["S", 0.1651, 0.4933, 0.9913], ["S", 0.1682, 0.4946, 0.1101], ["Mo", 0.4998, 0.3274, 0.0494], ["S", 0.1648, 0.9938, 0.9933], ["S", 0.1671, 0.995, 0.1093], ["Mo", 0.6668, 0.6598, 0.0502], ["S", 0.3318, 0.3273, 0.9906], ["S", 0.3332, 0.3271, 0.1074], ["Mo", 0.8334, 0.993, 0.0514], ["S", 0.5002, 0.6602, 0.991], ["S", 0.5005, 0.6593, 0.1092], ["Mo", 0.6664, 0.1585, 0.0513], ["S", 0.332, 0.8255, 0.9912], ["S", 0.3331, 0.8269, 0.1101], ["Mo", 0.8338, 0.4939, 0.051], ["S", 0.4998, 0.1579, 0.9916], ["S", 0.4971, 0.1605, 0.1083], ["Mo", 0.998, 0.8254, 0.0514], ["S", 0.6683, 0.4938, 0.9907], ["S", 0.6655, 0.4927, 0.1094], ["Mo", 0.0016, 0.3262, 0.0516], ["S", 0.6674, 0.9934, 0.9918], ["S", 0.6656, 0.9919, 0.1104], ["O", 0.0502, 0.8871, 0.2261], ["O", 0.6685, 0.0744, 0.4647], ["O", 0.8795, 0.4533, 0.2815], ["Sr", 0.1873, 0.1787, 0.6685], ["O", 0.7861, 0.5481, 0.4998], ["O", 0.606, 0.6643, 0.742], ["Sr", 0.405, 0.9906, 0.492], ["O", 0.9478, 0.1163, 0.5363], ["O", 0.7855, 0.2955, 0.5771], ["O", 0.8569, 0.8964, 0.4436], ["O", 0.2268, 0.0094, 0.7936], ["O", 0.0304, 0.5439, 0.7571], ["O", 0.7215, 0.6425, 0.6162], ["La", 0.8732, 0.8391, 0.6789], ["Sr", 0.3736, 0.6861, 0.5696], ["O", 0.9768, 0.7286, 0.5638], ["O", 0.4981, 0.0969, 0.3025], ["O", 0.0479, 0.9795, 0.6123], ["Sr", 0.1582, 0.2859, 0.3307], ["O", 0.2693, 0.4318, 0.5375], ["Sr", 0.8562, 0.6678, 0.2565], ["O", 0.1724, 0.2202, 0.4371], ["La", 0.6079, 0.0974, 0.3743], ["Sr", 0.4332, 0.2947, 0.4097], ["La", 0.7426, 0.1116, 0.8505], ["O", 0.6255, 0.7776, 0.5369], ["O", 0.2417, 0.8133, 0.2927], ["La", 0.5931, 0.3293, 0.2722], ["La", 0.1377, 0.1653, 0.8021], ["O", 0.3692, 0.2087, 0.2197], ["La", 0.5208, 0.502, 0.6703], ["O", 0.1492, 0.7355, 0.8489], ["Sr", 0.8417, 0.1546, 0.7127], ["Sr", 0.5336, 0.189, 0.6255], ["O", 0.792, 0.3719, 0.8802], ["La", 0.0454, 0.3521, 0.5754], ["La", 0.7248, 0.3187, 0.4914], ["La", 0.1914, 0.8765, 0.6096], ["La", 0.0618, 0.6605, 0.4957], ["O", 0.0333, 0.6856, 0.4057], ["O", 0.7614, 0.9469, 0.6497], ["O", 0.3484, 0.82, 0.75], ["La", 0.1759, 0.9438, 0.8775], ["O", 0.6102, 0.5228, 0.2401], ["La", 0.2856, 0.7713, 0.3742], ["O", 0.4026, 0.3369, 0.3203], ["Sr", 0.5477, 0.5073, 0.5333], ["O", 0.9897, 0.9579, 0.8532], ["Sr", 0.3973, 0.7922, 0.8363], ["Sr", 0.368, 0.4407, 0.2132], ["O", 0.1129, 0.5877, 0.5751], ["O", 0.1676, 0.9356, 0.5071], ["O", 0.2971, 0.2062, 0.871], ["La", 0.2104, 0.5157, 0.7157], ["O", 0.8734, 0.1929, 0.3613], ["La", 0.1222, 0.7906, 0.751], ["Sr", 0.693, 0.02, 0.5757], ["O", 0.1807, 0.5215, 0.3586], ["O", 0.2976, 0.359, 0.7345], ["O", 0.1261, 0.3511, 0.2478], ["Sr", 0.238, 0.1874, 0.5332], ["O", 0.8824, 0.7102, 0.7618], ["Sr", 0.1646, 0.5844, 0.2543], ["O", 0.4038, 0.3176, 0.6124], ["O", 0.0854, 0.0373, 0.3343], ["Sr", 0.2559, 0.479, 0.4491], ["O", 0.5395, 0.3159, 0.7901], ["O", 0.9768, 0.3954, 0.4661], ["O", 0.3596, 0.0106, 0.4008], ["O", 0.4851, 0.2537, 0.5017], ["Sr", 0.1078, 0.959, 0.4182], ["O", 0.6374, 0.1751, 0.2131], ["La", 0.5261, 0.2783, 0.875], ["O", 0.7014, 0.9689, 0.7833], ["O", 0.5036, 0.0638, 0.8505], ["O", 0.2616, 0.5351, 0.8126], ["Sr", 0.505, 0.9103, 0.2502], ["O", 0.3145, 0.7304, 0.4674], ["La", 0.8742, 0.8546, 0.5451], ["O", 0.6938, 0.3487, 0.3959], ["Sr", 0.8354, 0.945, 0.3329], ["O", 0.389, 0.6211, 0.6566], ["O", 0.764, 0.7071, 0.3309], ["O", 0.0088, 0.2448, 0.8641], ["La", 0.0458, 0.4835, 0.8406], ["O", 0.6052, 0.0949, 0.6931], ["O", 0.8346, 0.2835, 0.791], ["La", 0.452, 0.0854, 0.7515], ["O", 0.6231, 0.8313, 0.8748], ["Sr", 0.5165, 0.6077, 0.3192], ["La", 0.8651, 0.5379, 0.617], ["O", 0.5105, 0.5485, 0.4326], ["Sr", 0.5883, 0.8026, 0.4493], ["O", 0.4347, 0.9434, 0.5801], ["O", 0.3025, 0.0352, 0.679], ["O", 0.026, 0.7251, 0.6676], ["O", 0.4027, 0.6595, 0.2502], ["Sr", 0.7686, 0.63, 0.414], ["La", 0.9281, 0.1459, 0.4507], ["O", 0.6901, 0.4179, 0.6821], ["La", 0.7752, 0.4619, 0.7636], ["O", 0.0594, 0.3281, 0.6617], ["Sr", 0.8819, 0.2427, 0.2347], ["O", 0.9902, 0.0349, 0.7354], ["La", 0.7812, 0.8141, 0.8093], ["O", 0.5455, 0.8594, 0.3586], ["La", 0.9374, 0.4433, 0.368], ["La", 0.2453, 0.0245, 0.2843], ["Sr", 0.5477, 0.8438, 0.7028], ["O", 0.6684, 0.5601, 0.8533], ["Sr", 0.4525, 0.491, 0.8043], ["O", 0.7641, 0.985, 0.2492], ["H", 0.3836, 0.1751, 0.1877], ["H", 0.0529, 0.927, 0.1933], ["H", 0.6352, 0.1898, 0.1772], ["H", 0.7817, 0.9392, 0.2213], ["H", 0.0446, 0.2275, 0.8951], ["H", 0.8084, 0.4067, 0.9147], ["H", 0.7229, 0.5879, 0.8841], ["H", 0.6204, 0.7966, 0.9086]]}, "structure_after_r2scan": {"lattice_angstrom": [[11.0, 0.0, 0.0], [-5.5, 9.526, 0.0], [0.0, 0.0, 26.272]], "sites_fractional": [["Mo", 0.1592, 0.6744, 0.0514], ["S", 0.8265, 0.3404, 0.9929], ["S", 0.8274, 0.3419, 0.111], ["Mo", 0.3247, 0.0074, 0.0511], ["S", 0.9924, 0.6742, 0.9919], ["S", 0.9922, 0.6741, 0.1116], ["Mo", 0.1587, 0.1745, 0.0508], ["S", 0.8265, 0.8405, 0.9921], ["S", 0.8251, 0.8399, 0.1113], ["Mo", 0.3263, 0.5088, 0.051], ["S", 0.9917, 0.1741, 0.9915], ["S", 0.9926, 0.1737, 0.1112], ["Mo", 0.4933, 0.8415, 0.0511], ["S", 0.1589, 0.5081, 0.9916], ["S", 0.1603, 0.5083, 0.1112], ["Mo", 0.4937, 0.3429, 0.0504], ["S", 0.1567, 0.007, 0.9925], ["S", 0.1591, 0.0084, 0.1109], ["Mo", 0.6591, 0.6728, 0.0512], ["S", 0.3255, 0.3422, 0.9911], ["S", 0.3263, 0.3409, 0.1092], ["Mo", 0.8255, 0.0073, 0.0513], ["S", 0.4931, 0.6747, 0.9915], ["S", 0.4933, 0.6742, 0.111], ["Mo", 0.6593, 0.1735, 0.0516], ["S", 0.3256, 0.8405, 0.9916], ["S", 0.3265, 0.8418, 0.1111], ["Mo", 0.8251, 0.508, 0.0515], ["S", 0.4925, 0.1738, 0.9916], ["S", 0.492, 0.1755, 0.1094], ["Mo", 0.9921, 0.8403, 0.0519], ["S", 0.6606, 0.5081, 0.991], ["S", 0.6581, 0.5069, 0.1114], ["Mo", 0.994, 0.341, 0.0516], ["S", 0.6599, 0.0088, 0.9917], ["S", 0.6591, 0.0069, 0.111], ["O", 0.0374, 0.8799, 0.2215], ["O", 0.6558, 0.0638, 0.4611], ["O", 0.8716, 0.4447, 0.2816], ["Sr", 0.1904, 0.1687, 0.6704], ["O", 0.7795, 0.5388, 0.4982], ["O", 0.6483, 0.6714, 0.7342], ["Sr", 0.3957, 0.9808, 0.4894], ["O", 0.9331, 0.1036, 0.5349], ["O", 0.776, 0.2846, 0.5748], ["O", 0.8345, 0.8873, 0.4284], ["O", 0.2678, 0.0266, 0.7957], ["O", 0.0492, 0.5424, 0.7673], ["O", 0.7155, 0.6284, 0.6163], ["La", 0.869, 0.8123, 0.6899], ["Sr", 0.3606, 0.6727, 0.5697], ["O", 0.9697, 0.7266, 0.5683], ["O", 0.497, 0.0923, 0.2978], ["O", 0.0728, 0.9915, 0.609], ["Sr", 0.1427, 0.267, 0.3323], ["O", 0.258, 0.4185, 0.5369], ["Sr", 0.8495, 0.6554, 0.2523], ["O", 0.1589, 0.2091, 0.4326], ["La", 0.5985, 0.0853, 0.3723], ["Sr", 0.4216, 0.2827, 0.4075], ["La", 0.7578, 0.1282, 0.8472], ["O", 0.6096, 0.7667, 0.5384], ["O", 0.2362, 0.8004, 0.2881], ["La", 0.5945, 0.3256, 0.2733], ["La", 0.1752, 0.1758, 0.8032], ["O", 0.3613, 0.1839, 0.2163], ["La", 0.5211, 0.489, 0.6674], ["O", 0.205, 0.7581, 0.8565], ["Sr", 0.8465, 0.1366, 0.7109], ["Sr", 0.5261, 0.178, 0.6216], ["O", 0.8294, 0.3978, 0.8728], ["La", 0.0355, 0.337, 0.575], ["La", 0.7153, 0.308, 0.4895], ["La", 0.1861, 0.8656, 0.6118], ["La", 0.0489, 0.6616, 0.4961], ["O", 0.0197, 0.6767, 0.4042], ["O", 0.7799, 0.9279, 0.6451], ["O", 0.3808, 0.8444, 0.7526], ["La", 0.2412, 0.973, 0.8805], ["O", 0.6205, 0.4881, 0.2165], ["La", 0.2682, 0.7612, 0.3747], ["O", 0.3949, 0.3389, 0.3136], ["Sr", 0.5363, 0.4949, 0.5304], ["O", 0.0375, 0.9756, 0.8602], ["Sr", 0.4478, 0.8133, 0.8352], ["Sr", 0.3595, 0.4122, 0.2211], ["O", 0.0988, 0.5722, 0.5735], ["O", 0.1585, 0.9193, 0.5029], ["O", 0.3299, 0.2283, 0.8763], ["La", 0.2093, 0.5021, 0.7155], ["O", 0.8589, 0.1801, 0.3523], ["La", 0.1534, 0.8053, 0.7538], ["Sr", 0.6785, 0.0122, 0.5811], ["O", 0.1736, 0.5117, 0.3553], ["O", 0.3085, 0.3607, 0.7352], ["O", 0.1102, 0.3268, 0.2466], ["Sr", 0.2236, 0.1693, 0.5334], ["O", 0.9132, 0.72, 0.7749], ["Sr", 0.1535, 0.5623, 0.2571], ["O", 0.4, 0.307, 0.6109], ["O", 0.0746, 0.0214, 0.3308], ["Sr", 0.2387, 0.4671, 0.4493], ["O", 0.5605, 0.337, 0.7918], ["O", 0.9621, 0.3779, 0.4602], ["O", 0.3451, 0.0036, 0.396], ["O", 0.4744, 0.2447, 0.4981], ["Sr", 0.0947, 0.9515, 0.4166], ["O", 0.6381, 0.1695, 0.2103], ["La", 0.5609, 0.3089, 0.8746], ["O", 0.7006, 0.957, 0.7864], ["O", 0.5201, 0.0793, 0.8601], ["O", 0.3009, 0.5578, 0.8133], ["Sr", 0.4917, 0.8884, 0.2526], ["O", 0.3034, 0.7215, 0.4651], ["La", 0.8564, 0.8498, 0.5608], ["O", 0.6791, 0.3367, 0.392], ["Sr", 0.8218, 0.9193, 0.3321], ["O", 0.3874, 0.6152, 0.6588], ["O", 0.7317, 0.6716, 0.3243], ["O", 0.0252, 0.2547, 0.8562], ["La", 0.0989, 0.5179, 0.848], ["O", 0.6148, 0.0715, 0.6801], ["O", 0.7784, 0.2508, 0.7777], ["La", 0.4946, 0.1018, 0.7474], ["O", 0.6727, 0.8741, 0.8841], ["Sr", 0.4864, 0.5995, 0.3292], ["La", 0.859, 0.5248, 0.6146], ["O", 0.4965, 0.539, 0.4298], ["Sr", 0.5759, 0.795, 0.4507], ["O", 0.42, 0.9324, 0.578], ["O", 0.3085, 0.0278, 0.6834], ["O", 0.0182, 0.7054, 0.6745], ["O", 0.3945, 0.6374, 0.2495], ["Sr", 0.7562, 0.6208, 0.4116], ["La", 0.9115, 0.129, 0.4493], ["O", 0.6838, 0.3988, 0.6817], ["La", 0.7989, 0.4709, 0.7599], ["O", 0.0575, 0.3167, 0.6633], ["Sr", 0.862, 0.2171, 0.2512], ["O", 0.9962, 0.0249, 0.7444], ["La", 0.8291, 0.8425, 0.8184], ["O", 0.5243, 0.8432, 0.3565], ["La", 0.9269, 0.4347, 0.3694], ["La", 0.2392, 0.0097, 0.2828], ["Sr", 0.5569, 0.8323, 0.7018], ["O", 0.6734, 0.5867, 0.8621], ["Sr", 0.4873, 0.5136, 0.7986], ["O", 0.7467, 0.9579, 0.2475], ["H", 0.4129, 0.1582, 0.1932], ["H", 0.0281, 0.9531, 0.2053], ["H", 0.6652, 0.2109, 0.1771], ["H", 0.7636, 0.9121, 0.2194], ["H", 0.0476, 0.2178, 0.886], ["H", 0.8462, 0.4435, 0.9056], ["H", 0.728, 0.6183, 0.893], ["H", 0.6646, 0.8293, 0.9164]]}, "definitions": "The barrier for holes is the channel's valence edge less the insulator's, and that for electrons is the insulator's conduction edge less the channel's. By our own rule, the glass's valence edge passes over one filled level for every 20 anions, which in oxides usually puts it 0.2 to 0.7 eV under the highest, and with nitrogen can put it further. Its conduction edge passes over up to as many empty levels that are spread over fewer than ten atoms.", "notes_on_the_results": {"why_null": "Most of this design's stacks have no gap, so charge can cross their interfaces and pin the line-up. The mean barriers are left null, as are those of each stack with no gap."}, "run_times": ["r²SCAN and HSE06 on the channel in our DFT code, 2 runs (3 to 12 atoms): 8 to 30 s each on 16 vCPUs (AMD EPYC, Intel Xeon).", "melt, quench and vibrations of the glass with PET-MAD, 6 runs (99 atoms): 923 to 1,396 s each on 4 vCPUs (AMD EPYC, Intel Xeon).", "r²SCAN relaxation of the glass in our DFT code, 6 runs (99 atoms): 155 to 805 s each on 16 vCPUs (AMD EPYC, Intel Xeon).", "levels of the glass in our DFT code, once with HSE06 and twice with dielectric-dependent PBE0, 6 runs (99 atoms): 366 to 593 s each on 16 vCPUs (AMD EPYC).", "melt and quench of the film with PET-MAD, 16 runs (120 atoms): 720 to 1,402 s each on 4 vCPUs (AMD EPYC, Intel Xeon).", "relaxation of the sheet on the film with PET-MAD and D3, 16 runs (156 atoms): 242 to 757 s each on 4 vCPUs (AMD EPYC, Intel Xeon).", "r²SCAN+rVV10 relaxation of the stack in our DFT code, 16 runs (156 atoms): 91 to 302 s each on 16 vCPUs (AMD EPYC)."]}